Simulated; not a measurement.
{"formula": "Li2MgCdCl6", "space_group": "R3", "property": "effective masses", "method": {"name": "r²SCAN without spin–orbit coupling or phonons, as the bare bands' conductivity masses, averaged over each edge's carriers at 300 K", "program": "The DFT code and BoltzTraP2 26.3.1", "known_error": "We have no test on bands as narrow as its holes', whose masses depend strongly on the functional, and whose real carriers often hop as small polarons, while in our tests the electrons' masses of 12 semiconductors were 8% off HSE06's."}, "notes": ["A carrier's mass is the harmonic mean over directions.", "The distance to the next band is the least at one k-point, among the states within 0.1 eV of the edge.", "Coordinates of k are in the reciprocal axes of the conventional cell.", "The remaining notes are on the crystal's structure and ground state.", "The gap of a halide in r²SCAN is typically 25 to 35% too narrow, by our tests."], "structure": {"cell": {"a": 6.401, "c": 17.587}, "sites": [["Li", "3a", 0, 0, 0], ["Li", "3a", 0, 0, 0.495], ["Mg", "3a", 0, 0, 0.6906], ["Cd", "3a", 0, 0, 0.1945], ["Cl", "9b", 0.0097, 0.312, 0.5985], ["Cl", "9b", 0.0153, 0.6723, 0.7618]], "relaxed_in": "r²SCAN", "starting_structure": "a calculated one from the Alexandria database"}, "values": {"electron_mass_mₑ": 0.6, "electron_masses_by_direction_mₑ": {"in the ab plane": 0.62, "along c": 0.56}, "electron_density_of_states_mass_mₑ": 0.57, "effective_density_of_conduction_states_at_300_K_per_cm3": 1.1e+19, "conduction_bottom_at": "Γ", "distance_to_the_next_conduction_band_eV": 2.65, "hole_mass_mₑ": 3.6, "hole_masses_by_direction_mₑ": {"in the ab plane": 3.9, "along c": 3.1}, "hole_density_of_states_mass_mₑ": 9.1, "effective_density_of_valence_states_at_300_K_per_cm3": 6.9e+20, "valence_top_at": "near k = (0.29, −0.12, 0.07)", "distance_to_the_next_valence_band_eV": 0.0}, "ground_state": {"method": "r²SCAN", "program": "dft", "energy_above_hull_meV_per_atom": 23, "magnetic_order": "none"}, "run_times": {"this_property": ["r²SCAN single point with band energies, 2 runs (10 atoms, 4×4×4 k-mesh): 11 s (bands at 1 k-point) and 23 s (bands at 56 k-points) on 4 vCPUs (Intel Xeon).", "r²SCAN single point with band energies, 4 runs (10 atoms, 4×4×4 k-mesh): from 6 s (bands at 260 k-points) to 17 s (bands at 320 k-points) on 16 vCPUs, summing to 51 s.", "BoltzTraP2, band interpolation and Boltzmann transport (10 atoms, 7 bands, 581 irreducible k-points): 10 s on 4 vCPUs (AMD EPYC).", "Together these used 17 vCPU-minutes."]}}